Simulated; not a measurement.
{"formula": "Y3Mg3IrPd2", "space_group": "P-62m", "property": "Bader charges", "method": {"name": "r²SCAN, with Bader's analysis of the density", "program": "our DFT code", "known_error": "In our tests on over 100 crystals, our DFT code's and VASP's mean charges of an element differed by 0.01 e in the median, and by about 0.3 e at most, in perchlorates, where our DFT code's match a calculation with all the electrons."}, "notes": ["A Bader charge is not an oxidation state: in a salt it's usually smaller, and in an alloy it also counts how the atoms share the space.", "Our own script averages the atoms' charges, and gives any maximum of the density on a bond between two like atoms of a non-metal or metalloid to those atoms.", "Electrons between the atoms, as in an electride, count as an atom's unless the density has a maximum there.", "The values leave out spin–orbit coupling."], "values": {"mean_charges_e": {"Y": 1.6, "Mg": 1.4, "Ir": -3.86, "Pd": -2.58}, "mean_basin_volumes_Å3": {"Y": 17.0, "Mg": 7.4, "Ir": 45.0, "Pd": 37.0}}, "structure": {"cell": {"a": 7.324, "c": 4.136}, "sites": [["Y", "3f", 0.4032, 0, 0], ["Mg", "3g", 0.7597, 0, 0.5], ["Ir", "1a", 0, 0, 0], ["Pd", "2d", "1/3", "2/3", 0.5]], "relaxed_in": "r²SCAN", "starting_structure": "a calculated one from the Open Quantum Materials Database"}, "ground_state": {"method": "r²SCAN", "program": "our DFT code", "energy_above_hull_meV_per_atom": 10, "magnetic_order": "none"}, "run_times": {"this_property": ["Our DFT code, r²SCAN single point with Bader charges (9 atoms, 588 k-points): 31 s on 4 vCPUs (AMD EPYC)."]}}